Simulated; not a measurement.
{"formula": "BAs", "crystal": "BAs", "space_group": "F-43m", "property": "how much a point defect lowers the lattice thermal conductivity", "of": {"defect": "Ti between the atoms", "charge": 1, "unpaired_electrons": 3, "masses_amu": {"Ti": 47.9}, "1e20_per_cm3_as_percent_of_the_atoms": 0.14}, "series": ["Defects between the atoms in BAs, at a charge of +1, as scatterers of heat", "Ti between the atoms in BAs, at each charge, as a scatterer of heat", "Ti between the atoms in different crystals, at a charge of +1, as a scatterer of heat"], "method": {"programs": "VASP 6.6.1 for the forces, phono3py 4.13 for three-phonon scattering and the Boltzmann equation, FourPhonon 1.3 for four-phonon scattering, and our own scripts for the sum over the three lowest branches, isotope scattering (by Tamura's formula), relaxations, force constants and T-matrix", "steps": ["The defect's spin and starting structure were taken from a separate search of ours in VASP, among several structures. By that search's energies in r²SCAN, set against HSE06's band edges, this is its stable charge for Fermi levels from 0.29 to 1.24 eV above the valence-band top, in a gap of 1.83 eV.", "It was relaxed in r²SCAN in supercells of 64 and 216 sites, and from r²SCAN's structure in HSE06 and in PBEsol in 64, each at that method's own lattice constants, in a uniform background charge, with its spin held. Since one k-point can distort a defect in the small supercell, r²SCAN relaxed it there with 4 symmetric ones, and the force that one alone then leaves was taken out of the other two methods' relaxations. Its distances and stretching constants are given for the large supercell in r²SCAN, and for the small one in the other two. ", "In each of those, force constants were calculated for the guest and its first neighbours, and for any far-moved or spin-bearing atoms and their neighbours, by moves of ±0.02 Å, with symmetry used for equivalent atoms. HSE06 and PBEsol take the change from the small supercell to the large one from r²SCAN. Further out, to about 9 Å, the change in the force constants comes from the defect's strain and the pure crystal's third-order constants.", "Each phonon's rate of scattering is the T-matrix's, which holds to all orders for one defect in an endless crystal (after Mingo and others, 2010). It's averaged over the defect's orientations, multiplied by the concentration, and added to the phonon's other rates. A rate that is given for a frequency is a weighted mean over the phonons within about 12% of it, each scaled to it as the fourth power (or within about 20% and as the square, for the pure crystal's). So near a sharp resonance it can be far from the rate at that very frequency. Mass and bonds interfere, so their separate parts don't add up to the whole. A resonance here is a frequency at which one scattering channel's phase shift rises through an odd multiple of π/2, where that channel scatters as strongly as it can. It may be sharp or very broad, and is counted only if the shift goes on by at least 0.1π before it falls back. The shifts are found with the crystal's spectrum smoothed over about 0.2% of its highest frequency, so a resonance that needs a sharper feature of that spectrum, such as a flat band's edge, isn't counted. In 200 tests on coarser grids of frequencies and wavevectors, 96% gave the same result within 3%. In the others the lowest resonance moved by up to 60%, or was found on only one grid.", "The pure crystal was relaxed in each method, at 0 K and with no thermal expansion. HSE06's was relaxed in r²SCAN with the hybrid's change in the forces and stress added, as found in a supercell of 64 atoms.", "Its harmonic force constants come from moving each atom by ±0.02 Å, in r²SCAN in a supercell of 216 atoms. HSE06's and PBEsol's are those, plus the method's own difference from r²SCAN in 64 atoms. Each supercell has one k-point, away from Γ, and a cutoff of 420 eV. The dipoles' long-range part has VASP's Born charges in PBEsol, and the electronic permittivity in r²SCAN from our DFT code.", "Its third- and fourth-order constants were fitted to the forces in small, randomly shaken supercells, in r²SCAN and in PBEsol. HSE06 has no fit of its own. It takes r²SCAN's, with the third order multiplied by 1.04, the ratio of the two methods' cubic forces in one shaken supercell.", "The conductivity is the lattice's alone, with three-phonon, four-phonon and natural isotope scattering, and is a mean over directions unless one is named. Relaxation times were summed over a mesh of 29,791 wavevectors, except in the three lowest branches, which our own script summed over 6,000 distinct ones that crowd towards Γ. There the three- and four-phonon rates are interpolated, with the three-phonon ones near Γ calculated on meshes two and four times as fine. For longer waves than were calculated, both are taken to fall as the square of the frequency. What the full solution of the Boltzmann equation adds to the relaxation times' result was taken from a mesh of 9,261 wavevectors, and the tunnelling between branches was added."], "known_error": "This method missed our pass mark against measurements at 300 K. For 11 impurities that give few free carriers, r²SCAN's added thermal resistivity is typically off by a factor of 1.6, either way, where the mark was 1.5. The worst three are off by 2.5 to 3, and the conductivity itself typically by 22%. Of 21 pairs of their samples that differ clearly, 15 are in the right order. A twelfth impurity gave no result. No interstitial is in that check. It's much worse for dopants that give free carriers. For five in Si, 3C-SiC and GaN, the measured added resistivity is typically four times r²SCAN's, and can be far more, probably because the carriers' own scattering is left out. So these values aren't those of a crystal with that many free carriers. The change in the force constants is cut off beyond the nearest atoms, in every method alike. Against r²SCAN's own forces for a frozen sound wave, on ten dopants, that put the bonds' part of the scattering off by about 10% in the middle of the acoustic band, and by a typical factor of 1.5 (2.7 at worst) at the lowest frequencies tested, either way. Against published calculations of 12 defects, r²SCAN's added resistivity is within 40% for nine. For three shallow dopants it's about two to four times smaller than theirs, which we haven't explained."}, "results": {"r²SCAN": {"mean_conductivity_at_300_K_without_free_carriers_W_per_m_K": {"pure": 1450, "1e17 per cm³": 1390, "1e18 per cm³": 1040, "1e19 per cm³": 385, "1e20 per cm³": 119, "1e21 per cm³": 47.4}, "defects_per_cm3_that_lower_it_by": {"a tenth": 2.6e+17, "half": 2.8e+18}, "with_1e20_defects_per_cm3": {"fall_at_300_K_percent": 92, "added_thermal_resistivity_at_300_K_m_K_per_kW": 7.7, "conductivity_at_300_K_with_part_of_the_scattering_W_per_m_K": {"the change of the bonds alone, as if the guest had no mass": 124}, "other_conductivities_W_per_m_K": {"at 200 K": {"pure": 2620, "with_defects": 175}, "at 400 K": {"pure": 882, "with_defects": 95.5}, "at 600 K": {"pure": 435, "with_defects": 73.5}, "with boundaries that limit free paths to 20 nm, at 300 K": {"pure": 24.7, "with_defects": 15.2}, "with boundaries that limit free paths to 100 nm, at 300 K": {"pure": 111, "with_defects": 33.8}, "with boundaries that limit free paths to 1000 nm, at 300 K": {"pure": 617, "with_defects": 64.9}}, "below_which_half_of_the_heat_is_carried_by_relaxation_times_at_300_K": {"frequency_THz": {"pure": 5.7}, "free_path_nm": {"pure": 870}}, "mean_scattering_rates_of_phonons_at_300_K_per_ns": {"1.5 THz": {"by_the_defects": 0.34, "by_their_bonds_alone": 0.25, "in_the_pure_crystal": 3.8}, "2 THz": {"by_the_defects": 1.2, "by_their_bonds_alone": 0.87, "in_the_pure_crystal": 7.9}, "3 THz": {"by_the_defects": 7.5, "by_their_bonds_alone": 5.8, "in_the_pure_crystal": 8.1}, "4 THz": {"by_the_defects": 50, "by_their_bonds_alone": 44, "in_the_pure_crystal": 4.7}, "6 THz": {"by_the_defects": 130, "by_their_bonds_alone": 120, "in_the_pure_crystal": 3.8}, "8 THz": {"by_the_defects": 99, "by_their_bonds_alone": 100, "in_the_pure_crystal": 9.2}}}, "lowest_resonance": {"frequency_THz": 6.5}, "the_guest's_neighbours": [{"to": "4 B", "distance_Å": 2.16, "stretching_constant_eV_per_Å2": 6.8}, {"to": "6 As", "distance_Å": 2.54, "stretching_constant_eV_per_Å2": 7.3}], "principal_stiffnesses_against_moving_that_atom_alone_eV_per_Å2": {"Ti": [22.4, 22.4, 22.4]}}, "HSE06": {"mean_conductivity_at_300_K_without_free_carriers_W_per_m_K": {"pure": 1620, "1e17 per cm³": 1550, "1e18 per cm³": 1140, "1e19 per cm³": 420, "1e20 per cm³": 130, "1e21 per cm³": 51.3}, "defects_per_cm3_that_lower_it_by": {"a tenth": 2.5e+17, "half": 2.7e+18}, "with_1e20_defects_per_cm3": {"fall_at_300_K_percent": 92, "added_thermal_resistivity_at_300_K_m_K_per_kW": 7.1, "conductivity_at_300_K_with_part_of_the_scattering_W_per_m_K": {"the change of the bonds alone, as if the guest had no mass": 137}, "other_conductivities_W_per_m_K": {"at 200 K": {"pure": 2810, "with_defects": 193}, "at 400 K": {"pure": 1010, "with_defects": 104}, "at 600 K": {"pure": 505, "with_defects": 80.5}, "with boundaries that limit free paths to 20 nm, at 300 K": {"pure": 25.3, "with_defects": 15.8}, "with boundaries that limit free paths to 100 nm, at 300 K": {"pure": 114, "with_defects": 35.8}, "with boundaries that limit free paths to 1000 nm, at 300 K": {"pure": 657, "with_defects": 70.6}}, "below_which_half_of_the_heat_is_carried_by_relaxation_times_at_300_K": {"frequency_THz": {"pure": 5.8}, "free_path_nm": {"pure": 960}}, "mean_scattering_rates_of_phonons_at_300_K_per_ns": {"1.5 THz": {"by_the_defects": 0.3, "by_their_bonds_alone": 0.21, "in_the_pure_crystal": 3.2}, "2 THz": {"by_the_defects": 1.0, "by_their_bonds_alone": 0.72, "in_the_pure_crystal": 6.8}, "3 THz": {"by_the_defects": 6.4, "by_their_bonds_alone": 4.8, "in_the_pure_crystal": 7.6}, "4 THz": {"by_the_defects": 40, "by_their_bonds_alone": 34, "in_the_pure_crystal": 4.7}, "6 THz": {"by_the_defects": 130, "by_their_bonds_alone": 120, "in_the_pure_crystal": 3.5}, "8 THz": {"by_the_defects": 110, "by_their_bonds_alone": 110, "in_the_pure_crystal": 8.4}}}, "lowest_resonance": {"frequency_THz": 7.7}, "the_guest's_neighbours": [{"to": "4 B", "distance_Å": 2.15, "stretching_constant_eV_per_Å2": 7.0}, {"to": "6 As", "distance_Å": 2.52, "stretching_constant_eV_per_Å2": 7.9}], "principal_stiffnesses_against_moving_that_atom_alone_eV_per_Å2": {"Ti": [23.3, 23.3, 23.3]}}, "PBEsol": {"mean_conductivity_at_300_K_without_free_carriers_W_per_m_K": {"pure": 1250, "1e17 per cm³": 1210, "1e18 per cm³": 948, "1e19 per cm³": 385, "1e20 per cm³": 125, "1e21 per cm³": 49.9}, "defects_per_cm3_that_lower_it_by": {"a tenth": 3.3e+17, "half": 3.6e+18}, "with_1e20_defects_per_cm3": {"fall_at_300_K_percent": 90, "added_thermal_resistivity_at_300_K_m_K_per_kW": 7.2, "conductivity_at_300_K_with_part_of_the_scattering_W_per_m_K": {"the change of the bonds alone, as if the guest had no mass": 131}, "other_conductivities_W_per_m_K": {"at 200 K": {"pure": 2250, "with_defects": 186}, "at 400 K": {"pure": 770, "with_defects": 99.6}, "at 600 K": {"pure": 382, "with_defects": 75.9}, "with boundaries that limit free paths to 20 nm, at 300 K": {"pure": 24.3, "with_defects": 15.3}, "with boundaries that limit free paths to 100 nm, at 300 K": {"pure": 108, "with_defects": 34.5}, "with boundaries that limit free paths to 1000 nm, at 300 K": {"pure": 569, "with_defects": 67.5}}, "below_which_half_of_the_heat_is_carried_by_relaxation_times_at_300_K": {"frequency_THz": {"pure": 5.4}, "free_path_nm": {"pure": 840}}, "mean_scattering_rates_of_phonons_at_300_K_per_ns": {"1.5 THz": {"by_the_defects": 0.33, "by_their_bonds_alone": 0.23, "in_the_pure_crystal": 3.5}, "2 THz": {"by_the_defects": 1.1, "by_their_bonds_alone": 0.81, "in_the_pure_crystal": 7.3}, "3 THz": {"by_the_defects": 7.6, "by_their_bonds_alone": 5.8, "in_the_pure_crystal": 6.9}, "4 THz": {"by_the_defects": 62, "by_their_bonds_alone": 56, "in_the_pure_crystal": 4.9}, "6 THz": {"by_the_defects": 130, "by_their_bonds_alone": 130, "in_the_pure_crystal": 4.0}, "8 THz": {"by_the_defects": 75, "by_their_bonds_alone": 80, "in_the_pure_crystal": 11}}}, "lowest_resonance": {"frequency_THz": 6.5}, "the_guest's_neighbours": [{"to": "4 B", "distance_Å": 2.15, "stretching_constant_eV_per_Å2": 7.2}, {"to": "6 As", "distance_Å": 2.53, "stretching_constant_eV_per_Å2": 7.3}], "principal_stiffnesses_against_moving_that_atom_alone_eV_per_Å2": {"Ti": [23.0, 23.0, 23.0]}}}, "agreement": "At 300 K, 1e20 of these defects per cm³ lower the mean conductivity by 92% in r²SCAN, 92% in HSE06 and 90% in PBEsol. So the methods agree closely on the added resistivity, whose largest value is 1.09 times the smallest. The lowest resonance is at 6.5 THz in r²SCAN, 7.7 THz in HSE06 and 6.5 THz in PBEsol.", "structure": {"host": {"cell_in_Å": {"r²SCAN": {"a": 4.787}, "HSE06": {"a": 4.768}, "PBEsol": {"a": 4.778}}, "sites_in_r²SCAN": [["B", "4a", 0.0, 0.0, 0.0], ["As", "4c", 0.25, 0.25, 0.25]], "starting_structure": "a measured one from the Crystallography Open Database"}, "the_guest's_place_in_r²SCAN_as_fractions_of_the_cell": [0.25, 0.25, 0.75], "nearby_atoms_in_r²SCAN_in_Å_from_the_guest_with_x_along_a_and_y_in_the_plane_of_a_and_b": [["Ti", 0.0, 0.0, 0.0], ["B", -1.25, -1.25, 1.25], ["B", 1.25, 1.25, 1.25], ["B", -1.25, 1.25, -1.25], ["B", 1.25, -1.25, -1.25], ["As", 0.0, 0.0, 2.54], ["As", -2.54, 0.0, 0.0], ["As", 0.0, 2.54, 0.0], ["As", 0.0, -2.54, 0.0], ["As", 2.54, 0.0, 0.0], ["As", 0.0, 0.0, -2.54]]}, "notes": {"on all the methods": ["These values are for this defect alone, spread at random, with no clusters or precipitates. The higher concentrations may be far more than the crystal can dissolve.", "A charged defect comes with free carriers or with other defects that balance its charge, and their own scattering is left out, as is any heat that carriers conduct. For a shallow dopant, the free carriers can scatter more than the dopant does.", "Scattering by the defect's spin, or by its hopping between equivalent distortions, is left out.", "Spin–orbit coupling is left out.", "In r²SCAN, the added resistivity at 1e20 per cm³ changes by 4.7% without the finest mesh of wavevectors, by relaxation times.", "The pure crystal's own force constants and scattering rates were calculated once beforehand, in 80 core-hours, which the runs below leave out.", "VASP prints its BRMIX warning once in a charged cell's first, rough run, since that starts from neutral atoms' density. That one is harmless."]}, "run_times": ["r²SCAN relaxation in VASP, 2 runs (65 to 217 atoms): 347 to 969 s each on 32 vCPUs (AMD EPYC, Intel Xeon).", "r²SCAN relaxation in VASP (65 atoms): 84 s on 16 vCPUs (AMD EPYC).", "r²SCAN force constants in VASP (65 atoms): 855 s on 16 vCPUs (Intel Xeon).", "the change in the force constants, and the supercell's stability, 4 runs: 1 to 2 s each on 4 vCPUs (AMD EPYC, Intel Xeon).", "r²SCAN force constants in VASP, 3 runs (217 atoms): 1,036 to 1,350 s each on 32 vCPUs (AMD EPYC, Intel Xeon).", "the T-matrix, and the Boltzmann equation in phono3py, 3 runs: 287 to 317 s each on 16 vCPUs (AMD EPYC, Intel Xeon).", "the scattering's phase shifts, for any resonances, 3 runs: 83 to 97 s each on 16 vCPUs (AMD EPYC).", "HSE06 relaxation in VASP (65 atoms): 354 s on 16 vCPUs (Intel Xeon).", "HSE06 single point, with the orbitals' phases, in VASP (65 atoms): 237 s on 16 vCPUs (Intel Xeon).", "HSE06 force constants in VASP, 2 runs (65 atoms): 1,637 to 1,711 s each on 16 vCPUs (AMD EPYC, Intel Xeon).", "PBEsol relaxation in VASP (65 atoms): 97 s on 16 vCPUs (Intel Xeon).", "PBEsol force constants in VASP (65 atoms): 510 s on 16 vCPUs (AMD EPYC)."]}